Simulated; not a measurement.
{"formula": "Cs2BeCrSe4", "space_group": "Fddd", "property": "magnetic ordering temperature, exchange couplings and magnons", "method": {"name": "r²SCAN+rVV10 fit to collinear orders' energies, with a classical Monte Carlo", "program": "The DFT code and UppASD 6.0.2", "known_error": "On insulators in our tests, it came within a quarter of the measured ordering temperature for 8 of 17, and was mostly too high."}, "notes": ["These values belong to the calculated collinear order, which may well not be the real one, and another order would have others.", "The couplings are from the energies of collinear orders, with the relaxed crystal held. 11 runs were made, in cells of up to 32 atoms. The k-meshes have 24 to 48 points.", "The Curie–Weiss temperature is much rougher than an ordering temperature, and can have the wrong sign where couplings compete.", "A coupling's neighbours are the number of such pairs that an atom of its first site has, on average.", "With the same couplings, quantum spins S would have mean-field and Curie–Weiss temperatures (S + 1)/S times as large as these classical ones.", "For Cr, Mn, Fe and Ni, r²SCAN's couplings are about 1.2 to 2.2 times too strong (judging by Alaei et al., arXiv:2504.15764). Classical spins order too low, which partly hides that in the temperature.", "The remaining notes are on the crystal's structure and ground state.", "Without a U, the gap in r²SCAN+rVV10 of a compound with moments on an open d shell can be several times too narrow.", "r²SCAN+rVV10 can choose the wrong magnetic order, or give one to a crystal that really has none."], "caution": "The crystal's structure or ground state is in some doubt; see the notes after the results.", "structure": {"origin_choice": 2, "cell": {"a": 5.75, "b": 13.884, "c": 25.064}, "sites": [["Cs", "16g", 0.125, 0.125, 0.447], ["Be", "8a", 0.125, 0.125, 0.125], ["Cr", "8b", 0.125, 0.125, 0.625], ["Se", "32h", 0.1193, 0.2862, 0.324]], "relaxed_in": "r²SCAN+rVV10", "starting_structure": "a calculated one from the Alexandria database"}, "values": {"curie_temperature_K": 5.0, "mean_field_temperature_K": 6.6, "curie_weiss_temperature_K": 6.6, "model_keeps_the_order": true, "magnon_bandwidth_meV": 3.2, "spin_wave_stiffness_meV_Å2": 15, "exchange_stiffness_pJ_per_m": 0.05, "mean_spins_with_what_they_induce_μB": {"Cr": 2.0}, "chief_couplings": [{"pair": "Cr–Cr", "distance_Å": 5.75, "neighbours": 2, "J_meV": 0.32}, {"pair": "Cr–Cr", "distance_Å": 7.31, "neighbours": 4, "J_meV": -0.01}, {"pair": "Cr–Cr", "distance_Å": 7.51, "neighbours": 4, "J_meV": 0.03}, {"pair": "Cr–Cr", "distance_Å": 8.36, "neighbours": 4, "J_meV": 0.25}]}, "ground_state": {"method": "r²SCAN+rVV10", "program": "dft", "energy_above_hull_meV_per_atom": 36, "magnetic_order": "ferromagnetic", "kind_of_order_is_decided_in_this_method": false}, "notes_on_the_results": {"notes": ["They are fitted to E = −Σ J e·e over pairs of unit vectors, so a positive J favours parallel spins. There are 4 couplings, out to 8.4 Å, which take in those of longer bonds. The fit misses the energies by 0.00 meV per spin, where those energies span 1.4 meV per spin.", "All of one atom's couplings add up to: Cr +1.71 meV.", "In the model this order is stable against every small turn, so no spiral, canting or other order lies lower.", "The magnons are from linear spin-wave theory without anisotropy. Their stiffness is the geometric mean of three principal values that run from 8.3 to 20 meV Å².", "The remaining notes are on the crystal's structure and ground state.", "The magnetic order is undecided, since the lowest states are too close to rank with confidence."]}, "run_times": {"this_property": ["r²SCAN+rVV10 single point, 11 runs (spin-polarised): from 16 s (16 atoms, 48 k-points) to 69 s (32 atoms, 24 k-points) on 16 vCPUs (Intel Xeon), summing to 6.1 min.", "UppASD, classical Heisenberg Monte Carlo temperature scan with the model's ground state and spin waves (2 spins and 14 couplings per cell, supercells of some thousands of spins): 16 s on 16 vCPUs (Intel Xeon).", "Together these used 1.7 vCPU-hours."]}}